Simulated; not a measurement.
{"formula": "Ag2MgTiSe4", "space_group": "I-4", "property": "dielectric response", "method": {"name": "r²SCAN perturbation theory for the field, and r²SCAN+rVV10 finite displacements for the vibrations, at 0 K", "program": "dft", "known_error": "In our tests against measurements, in r²SCAN, electronic permittivities over 5, in transition metals' compounds, were typically 16% too high (12 crystals), and static ones under 20 in those compounds were 13% off (10, mostly measured at room temperature)."}, "notes": ["In our tests on crystals that have gaps under 1.5 eV and no Pb or Bi, the electronic permittivity was up to 40% off.", "The indices and the reflectance, at normal incidence, hold well below the gap and above the vibrations, and the polarisability is by Clausius and Mossotti's relation. A single permittivity is a mean over directions, and the single index and the reflectance follow from the mean electronic permittivity. The principal indices are listed lowest first, and the birefringence is their spread.", "Tensors have x along a and y in the plane of a and b, and a Born tensor is that of the atom at its site's listed position, with a row for each direction of the field. An element's sites are numbered in the structure's order.", "The listed frequencies are harmonic, at Γ and transverse, with each degenerate set given once. Stability away from Γ wasn't calculated.", "The static permittivity is for a cell that keeps its shape, so it leaves out any part from a piezoelectric strain.", "The remaining notes are on the crystal's structure and ground state.", "r²SCAN+rVV10 puts Cu's and Ag's filled d levels too high, so such a compound's gap is typically 0.6 to 1.1 eV too narrow, and can close."], "structure": {"cell": {"a": 5.984, "c": 11.459}, "sites": [["Ag", "2a", 0, 0, 0], ["Ag", "2c", 0, 0.5, 0.25], ["Mg", "2b", 0, 0, 0.5], ["Ti", "2d", 0, 0.5, 0.75], ["Se", "8g", 0.2267, 0.2622, 0.6303]], "relaxed_in": "r²SCAN+rVV10", "starting_structure": "a calculated one from the Alexandria database"}, "values": {"static_permittivity": 10.6, "electronic_permittivity": 7.42, "ionic_permittivity": 3.17, "refractive_index": 2.72, "principal_refractive_indices": [2.664, 2.754, 2.754], "birefringence": 0.091, "reflectance_below_the_gap": 0.214, "electronic_polarisability_Å3_per_formula_unit": 33.4, "static_permittivity_tensor": [[10.9, 0, 0], [0, 10.9, 0], [0, 0, 9.91]], "electronic_permittivity_tensor": [[7.59, 0, 0], [0, 7.59, 0], [0, 0, 7.1]], "born_charges_e": [{"site": "Ag1", "mean": 1.09, "tensor": [[1.02, 0.01, 0], [-0.01, 1.02, 0], [0, 0, 1.23]]}, {"site": "Ag2", "mean": 1.09, "tensor": [[1.32, 0.08, 0], [-0.08, 1.32, 0], [0, 0, 0.62]]}, {"site": "Mg", "mean": 2.22, "tensor": [[2.0, -0.48, 0], [0.48, 2.0, 0], [0, 0, 2.65]]}, {"site": "Ti", "mean": 3.26, "tensor": [[3.37, -0.34, 0], [0.34, 3.37, 0], [0, 0, 3.04]]}, {"site": "Se", "mean": -1.91, "tensor": [[-1.83, 0.9, 0.97], [0.53, -2.03, -1.03], [0.54, -0.94, -1.89]]}], "infrared_active_frequencies_cm-1": [22, 47, 54, 73, 128, 138, 149, 152, 272, 276, 325, 326], "permittivity_that_each_adds": [0.18, 0.0, 0.04, 0.49, 0.4, 0.01, 0.25, 0.04, 0.48, 0.48, 0.16, 0.64], "other_optical_frequencies_cm-1": [146, 154, 220], "highest_polar_longitudinal_frequency_cm-1": 349}, "ground_state": {"method": "r²SCAN+rVV10", "program": "dft", "energy_above_hull_meV_per_atom": 90, "magnetic_order": "none"}, "notes_on_the_results": {"notes": ["Of the 3.17 that the ions add to the mean permittivity, 0.64 comes from the vibration at 326 cm⁻¹ (kinetic energy 74% Ti and 24% Se), 0.49 from that at 73 cm⁻¹ (52% Se, 27% Ag and 12% Ti) and 0.48 from that at 272 cm⁻¹ (79% Mg and 20% Se). The lowest vibration that adds 0.1 or more is at 22 cm⁻¹ (63% Ag and 34% Se), and adds 0.18. The polar vibrations' mean frequency, weighted by what each adds and taken over inverse squares, is 75 cm⁻¹.", "The lowest optical vibration's kinetic energy is 63% Ag and 34% Se, and the highest one's 74% Ti and 24% Se."]}, "run_times": {"this_property": ["r²SCAN+rVV10 finite-difference Γ-point phonons with their ground state (8 atoms, 75 k-points): 77 s on 16 vCPUs (Intel Xeon).", "r²SCAN DFPT permittivity and Born charges with their ground state (8 atoms, 75 k-points, further k-points of its own for the field's response): 18 s on 16 vCPUs (Intel Xeon).", "Together these used 25 vCPU-minutes."]}}